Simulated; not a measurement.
{"material": "amorphous SiO₂/largely crystalline HfO₂ with an oxide layer of 75% In and 25% Ta", "family": "dipole layers between amorphous silica and largely crystalline hafnia", "design": {"dopant": "Ta", "codopant": "In", "share": 75}, "added_cations_1e14_per_cm2": {"In": 5.44, "Ta": 1.81}, "method": "Learned potentials made this structure. NEP89 quenched the two films, and PET-MAD relaxed them, and then, with every mass set to 25 u, melted the middle of the stack at 5000 K, held it at 3200 K for 4.5 ps, cooled it to 1400 K in 9 ps and then to 100 K, and relaxed it. r²SCAN at 500 eV (PAW, Γ point, dipole correction) then relaxed it for up to 12 steps, towards 0.12 eV/Å. Atoms tagged 0 stayed where the potentials put them, and those tagged 2 moved as one body. The undoped stacks' and crystalline oxides' values were calculated beforehand in the DFT code, with the same PAW files. A threshold shift is the vacuum step of a blank, which is the same stack with a layer of HfO₂, less this stack's.", "check_against_measurements": "This method missed its check: for six elements, differences between mean shifts were 0.32 V off, where 0.25 was allowed and predicting no change gives 0.44. That supports a large change's direction, and not its size. The other quantities are unchecked. No measured shift was compared for In.", "limits": "There is no silicon channel, gate metal or fixed charge, and the layer was put at the interface by hand. The potentials have no explicit long-range electrostatics. PET-MAD's energies favour large dipoles more than r²SCAN's do, so it probably exaggerates differences between layers. The slab's free faces can set its gap. The melt's height is fixed by an assumed volume for each oxide, which the added thickness mostly repeats.", "note": "This is one small glass. Its step scatters from glass to glass by 0.6 to 1.2 V, depending on the layer, so only the mean of many is a prediction. A state's shares are as the DFT code divides it among the atoms, and another division would give other shares.", "zero_of_the_shifts": "The blank only adds HfO₂ to HfO₂, which should shift nothing, yet its vacuum step lies 0.26 ± 0.05 V from that of the stack with no layer, for an unknown cause. So the zero of these shifts is unsure by about that much, and those from the blank were mostly more negative than the measured ones. This layer's mean shift is negative from the blank and positive from the stack with no layer, so the calculation doesn't show which way it moves a threshold.", "threshold_shift_of_all_cells_V": {"mean": -0.159, "standard_error": 0.066, "cells": 127, "mean_from_the_stack_with_no_layer": 0.106}, "r2SCAN": {"vacuum_step_hafnia_less_silica_eV": -1.364, "slab_gap_eV": 3.176, "highest_filled_state_shares": {"O": 0.94, "Si": 0.0, "Hf": 0.03, "Ta": 0.0, "In": 0.02}, "lowest_empty_state_shares": {"O": 0.56, "Si": 0.04, "Hf": 0.06, "Ta": 0.02, "In": 0.32}, "threshold_shift_V": -0.58, "largest_force_left_eV_per_angstrom": 0.277, "dopants": {"In": {"effective_coordination_number": 4.7, "oxygen_bond_angstrom": 2.134, "share_of_its_oxygens_on_Si": 0.54, "share_of_its_oxygens_on_Hf": 0.5}, "Ta": {"effective_coordination_number": 6.04, "oxygen_bond_angstrom": 2.004, "share_of_its_oxygens_on_Si": 0.62, "share_of_its_oxygens_on_Hf": 0.46}}, "Si_O_Si_bridges": 39, "oxygens_on_one_Si": 18, "O_O_bonds": 0}, "structure_from_the_learned_potentials": {"cell_angstrom": [10.5, 10.5, 29.0], "elements": "O O O O O Si Si O Si Si Si Si O O O O O O Si O O O Si O Si Si O Si Si O O O O O O Si O O O O Si O O O O Si Si Si O O O Si Si Si O O O O O O O Si O O O Si O O Si Si O O Hf Hf O Hf Hf O Hf O O O O O Hf O O O O Hf O O Hf Hf Hf Hf Hf O Hf O O Hf Hf O O O O O O O O Hf O O Hf O Hf O O O O O Hf O O Hf O O O O O Hf O O O O Hf O Hf O O O Hf O O O O O O Ta In In In O O O Ta In O O O In O In O O", "tags": "1110001010101101001111000100110001011100111010110101001111011100011100002121211222111211111221211111222121112222222222212111111221222111211212221111111111111111111111", "positions_angstrom": [[4.348, 2.91, 12.211], [1.618, 7.571, 10.003], [4.32, 10.224, 13.83], [3.056, 2.138, 5.16], [9.836, 2.84, 7.453], [6.588, 8.017, 8.409], [8.111, 6.271, 16.068], [6.633, 6.939, 7.205], [2.96, 8.237, 9.278], [5.746, 5.693, 6.717], [3.659, 3.582, 13.494], [9.728, 3.36, 5.898], [9.517, 9.826, 10.382], [9.597, 0.365, 13.138], [7.892, 8.933, 8.255], [0.505, 1.67, 9.566], [4.562, 0.267, 6.327], [6.863, 2.815, 7.393], [6.379, 6.803, 11.391], [5.553, 4.057, 16.644], [2.962, 2.294, 10.11], [6.608, 7.356, 9.884], [1.737, 2.535, 5.994], [1.404, 1.349, 7.07], [3.181, 6.99, 6.573], [0.284, 6.99, 9.251], [0.522, 5.616, 8.402], [4.098, 9.515, 7.194], [9.109, 9.787, 11.975], [2.59, 7.618, 13.466], [2.936, 9.624, 8.345], [5.341, 8.984, 8.083], [10.031, 4.957, 6.023], [7.502, 10.127, 11.84], [1.696, 6.51, 6.172], [6.224, 4.119, 15.129], [1.656, 1.055, 11.955], [9.48, 8.259, 12.463], [3.284, 7.019, 8.207], [5.412, 4.876, 8.079], [1.474, 2.111, 10.767], [9.161, 5.11, 16.604], [5.176, 5.749, 11.519], [1.871, 3.975, 6.762], [2.453, 4.654, 13.01], [6.883, 3.196, 5.798], [9.363, 6.7, 11.968], [0.822, 4.284, 12.778], [3.531, 8.483, 6.071], [10.372, 5.627, 12.734], [0.426, 2.668, 5.038], [5.32, 10.117, 15.201], [5.512, 3.273, 8.193], [0.095, 1.511, 8.025], [10.315, 8.28, 8.379], [7.783, 6.294, 12.038], [9.727, 6.612, 10.396], [8.946, 7.412, 15.347], [6.562, 4.777, 5.668], [0.826, 3.513, 11.353], [4.958, 0.648, 11.172], [9.295, 9.499, 8.782], [9.449, 0.382, 7.927], [4.343, 6.039, 5.993], [8.344, 2.953, 5.19], [4.421, 2.16, 10.786], [5.484, 2.79, 9.738], [3.904, 8.355, 10.557], [0.892, 5.282, 6.863], [4.426, 1.811, 5.951], [4.299, 2.592, 7.374], [5.72, 2.302, 5.103], [7.346, 1.808, 23.532], [2.091, 0.349, 18.717], [2.093, 0.664, 23.952], [0.267, 8.225, 19.79], [3.845, 1.814, 23.532], [2.062, 7.049, 19.665], [9.209, 0.788, 17.869], [2.09, 5.918, 23.96], [0.342, 3.068, 21.953], [9.093, 8.357, 23.901], [7.039, 5.538, 15.093], [1.835, 7.516, 16.388], [2.09, 6.031, 17.862], [5.597, 0.664, 23.955], [7.33, 1.642, 18.092], [1.546, 10.068, 15.182], [3.559, 1.761, 18.07], [7.352, 8.34, 19.808], [3.681, 4.426, 18.377], [0.34, 5.593, 22.145], [3.84, 7.068, 23.529], [5.668, 0.336, 18.417], [9.093, 9.725, 22.423], [7.364, 2.79, 19.806], [5.538, 5.426, 18.473], [5.498, 4.271, 20.22], [0.44, 2.943, 19.851], [3.99, 6.837, 18.004], [9.09, 5.916, 23.962], [0.342, 1.81, 23.532], [5.594, 9.729, 22.427], [9.207, 4.289, 20.301], [5.592, 5.92, 23.959], [2.014, 9.476, 20.27], [8.924, 6.909, 19.932], [5.746, 6.996, 19.768], [7.345, 0.342, 22.134], [5.592, 3.106, 23.907], [9.094, 3.102, 23.915], [2.092, 9.731, 22.423], [2.089, 8.359, 23.895], [0.342, 8.319, 21.942], [7.343, 7.065, 23.532], [0.342, 0.346, 22.137], [9.092, 4.475, 22.44], [7.352, 3.065, 21.953], [5.589, 8.36, 23.901], [3.81, 9.675, 18.382], [3.843, 8.32, 21.943], [2.082, 4.163, 20.375], [2.887, 8.57, 15.075], [0.352, 9.639, 18.222], [0.628, 1.718, 18.112], [3.749, 2.988, 19.862], [0.011, 6.95, 18.073], [7.347, 8.314, 21.945], [3.842, 5.592, 22.146], [5.538, 1.747, 19.886], [3.846, 0.346, 22.139], [5.593, 4.48, 22.437], [2.094, 3.105, 23.907], [5.589, 9.497, 20.261], [2.117, 1.65, 20.208], [7.441, 4.416, 18.6], [0.341, 7.067, 23.529], [4.814, 4.394, 14.274], [3.901, 8.123, 19.695], [9.091, 0.659, 23.953], [9.119, 9.408, 20.32], [7.344, 5.592, 22.146], [2.09, 4.478, 22.436], [3.844, 3.068, 21.95], [9.058, 10.166, 16.175], [7.498, 6.635, 17.579], [7.006, 2.826, 14.614], [9.172, 1.794, 19.805], [6.669, 10.277, 14.229], [9.117, 5.473, 18.677], [10.351, 8.528, 16.351], [0.142, 3.722, 16.151], [3.535, 6.852, 11.94], [2.008, 4.537, 16.338], [0.308, 4.45, 18.396], [5.809, 8.1, 12.32], [5.728, 9.969, 12.428], [1.149, 1.129, 13.892], [3.031, 2.476, 14.544], [4.8, 8.677, 15.701], [7.292, 9.62, 18.303], [3.622, 3.167, 16.526], [0.362, 3.247, 13.975], [8.256, 1.136, 14.785], [9.43, 2.112, 16.231], [5.379, 0.677, 16.37]]}, "structure_after_r2SCAN": {"cell_angstrom": [10.5, 10.5, 29.0], "elements": "O O O O O Si Si O Si Si Si Si O O O O O O Si O O O Si O Si Si O Si Si O O O O O O Si O O O O Si O O O O Si Si Si O O O Si Si Si O O O O O O O Si O O O Si O O Si Si O O Hf Hf O Hf Hf O Hf O O O O O Hf O O O O Hf O O Hf Hf Hf Hf Hf O Hf O O Hf Hf O O O O O O O O Hf O O Hf O Hf O O O O O Hf O O Hf O O O O O Hf O O O O Hf O Hf O O O Hf O O O O O O Ta In In In O O O Ta In O O O In O In O O", "tags": "1110001010101101001111000100110001011100111010110101001111011100011100002121211222111211111221211111222121112222222222212111111221222111211212221111111111111111111111", "positions_angstrom": [[4.335, 2.712, 12.145], [1.631, 7.585, 9.98], [3.838, 9.971, 13.352], [3.056, 2.138, 5.16], [9.836, 2.84, 7.453], [6.588, 8.017, 8.409], [7.819, 6.301, 15.661], [6.633, 6.939, 7.205], [2.97, 8.245, 9.293], [5.746, 5.693, 6.717], [3.491, 3.49, 13.261], [9.728, 3.36, 5.898], [9.356, 9.823, 10.336], [8.869, 0.345, 12.858], [7.892, 8.933, 8.255], [0.45, 1.56, 9.565], [4.562, 0.267, 6.327], [6.863, 2.815, 7.393], [6.266, 6.54, 11.242], [5.18, 4.267, 16.27], [2.796, 2.416, 10.116], [6.548, 7.316, 9.845], [1.737, 2.535, 5.994], [1.404, 1.349, 7.07], [3.181, 6.99, 6.573], [0.295, 7.024, 9.211], [0.522, 5.616, 8.402], [4.098, 9.515, 7.194], [8.578, 9.662, 11.75], [2.261, 7.396, 13.075], [2.936, 9.624, 8.345], [5.341, 8.984, 8.083], [10.031, 4.957, 6.023], [6.984, 9.717, 11.349], [1.696, 6.51, 6.172], [5.877, 4.261, 14.778], [1.383, 1.293, 12.068], [9.058, 8.204, 12.324], [3.284, 7.019, 8.207], [5.412, 4.876, 8.079], [1.307, 2.191, 10.749], [8.771, 5.07, 16.233], [5.071, 5.463, 11.071], [1.871, 3.975, 6.762], [2.308, 4.532, 12.659], [6.883, 3.196, 5.798], [9.176, 6.66, 11.814], [0.629, 4.332, 12.532], [3.531, 8.483, 6.071], [10.266, 5.71, 12.585], [0.426, 2.668, 5.038], [4.878, 9.954, 14.716], [5.512, 3.273, 8.193], [0.095, 1.511, 8.025], [10.359, 8.328, 8.34], [7.685, 6.004, 11.813], [9.648, 6.693, 10.272], [8.713, 7.378, 14.927], [6.562, 4.777, 5.668], [0.542, 3.613, 11.087], [4.641, 0.522, 10.827], [9.288, 9.501, 8.742], [9.449, 0.382, 7.927], [4.343, 6.039, 5.993], [8.344, 2.953, 5.19], [4.286, 2.101, 10.659], [5.42, 2.752, 9.709], [3.912, 8.424, 10.621], [0.892, 5.282, 6.863], [4.426, 1.811, 5.951], [4.299, 2.592, 7.374], [5.72, 2.302, 5.103], [6.95, 1.908, 23.112], [1.722, 0.45, 18.278], [1.697, 0.764, 23.531], [-0.131, 8.34, 19.374], [3.449, 1.914, 23.112], [1.646, 7.172, 19.276], [8.87, 0.838, 17.432], [1.694, 6.018, 23.539], [-0.054, 3.168, 21.533], [8.697, 8.457, 23.481], [6.74, 5.63, 14.665], [1.46, 7.555, 15.988], [1.669, 6.137, 17.471], [5.201, 0.764, 23.535], [7.019, 1.746, 17.571], [0.889, 9.942, 14.724], [3.252, 1.81, 17.661], [6.954, 8.444, 19.419], [3.306, 4.503, 18.011], [-0.056, 5.693, 21.725], [3.444, 7.168, 23.109], [5.279, 0.412, 17.954], [8.697, 9.825, 22.003], [7.017, 2.859, 19.371], [5.146, 5.526, 18.098], [5.097, 4.37, 19.827], [0.07, 3.055, 19.446], [3.581, 6.912, 17.657], [8.694, 6.016, 23.542], [-0.054, 1.91, 23.112], [5.198, 9.829, 22.006], [8.814, 4.369, 19.888], [5.196, 6.02, 23.539], [1.608, 9.6, 19.834], [8.524, 7.01, 19.544], [5.376, 7.108, 19.354], [6.949, 0.442, 21.714], [5.196, 3.206, 23.486], [8.697, 3.202, 23.495], [1.696, 9.831, 22.003], [1.693, 8.459, 23.475], [-0.054, 8.419, 21.522], [6.947, 7.165, 23.111], [-0.054, 0.446, 21.717], [8.696, 4.575, 22.02], [6.956, 3.165, 21.533], [5.193, 8.46, 23.481], [3.421, 9.765, 17.961], [3.447, 8.42, 21.523], [1.701, 4.259, 19.955], [2.393, 8.564, 14.564], [-0.032, 9.768, 17.772], [0.264, 1.883, 17.637], [3.389, 3.065, 19.47], [-0.391, 7.06, 17.675], [6.951, 8.414, 21.525], [3.446, 5.692, 21.726], [5.207, 1.848, 19.411], [3.45, 0.446, 21.719], [5.196, 4.58, 22.017], [1.698, 3.205, 23.487], [5.176, 9.609, 19.843], [1.735, 1.749, 19.764], [7.043, 4.519, 18.228], [-0.055, 7.167, 23.109], [4.537, 4.61, 13.842], [3.504, 8.221, 19.287], [8.695, 0.759, 23.533], [8.734, 9.528, 19.884], [6.948, 5.692, 21.725], [1.694, 4.578, 22.016], [3.448, 3.168, 21.53], [8.427, 10.112, 15.876], [7.199, 6.714, 17.154], [6.593, 2.897, 14.364], [8.815, 1.871, 19.347], [6.171, 10.052, 13.698], [8.725, 5.579, 18.29], [9.973, 8.637, 15.896], [-0.21, 3.696, 15.838], [3.596, 6.403, 12.041], [1.608, 4.642, 15.994], [-0.075, 4.57, 18.02], [5.583, 7.629, 12.316], [5.166, 9.54, 11.88], [0.182, 1.134, 13.701], [2.925, 2.509, 14.388], [4.243, 8.618, 15.358], [6.867, 9.708, 17.924], [3.249, 3.324, 16.223], [0.115, 3.344, 13.709], [7.482, 1.038, 14.579], [9.332, 1.872, 15.503], [5.156, 0.568, 15.839]]}, "run_times": ["melt and quench of 2 cells with the learned potential PET-MAD, 64 runs (166 atoms): 2,047 to 6,101 s each on 4 vCPUs (AMD EPYC, Intel Xeon).", "r²SCAN relaxation, 128 runs (166 atoms): 127 to 1,337 s each on 16 vCPUs (AMD EPYC, Intel Xeon).", "HSE06 single point, 4 runs (166 atoms): 655 to 1,292 s each on 16 vCPUs (AMD EPYC, Intel Xeon)."]}